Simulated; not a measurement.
{"subject": "Segregation of Al in place of Si to the coincidence interface of tetragonal MoSi2(110) with two sheets of graphene", "series": ["Guests in place of Si at the coincidence interface of tetragonal MoSi2(110) with two sheets of graphene, in which the guest changes", "Al in place of Si at the interfaces of MoSi2 (C11b), in which the other material or the faces that meet changes"], "method": "Plane-wave PAW r²SCAN+rVV10, at a cutoff of 450 eV, with no spin–orbit coupling, zero-point energy or entropy. The periodic cell has 124 sites and one guest for every 0.71 nm² of the interface, 9.0 Å from its images. Its size is fixed, and its second interface, whose atoms are held, is 14.6 Å away across the MoSi2. The learned potential PET-MAD proposed forms at the interface from 101 starts. r²SCAN+rVV10 relaxed 9 of those forms, mostly the likeliest to be lowest. The perfect crystal, in a cell of 81 sites, was searched likewise. Throughout, the perfect crystal included, the guest replaces one Si atom. It may prefer another sort of site, which isn't compared here. A guest beside a vacancy wasn't tried, and a large one may lie lower there. Nor was it tried on the sites of the C or inside that, where it may lie lower. Relaxations ran to 0.015 eV/Å, looser than the program's default, on 6 k-points with a Gaussian smearing of 0.25 eV. Each energy is a single point on 36 k-points, at a smearing of 0.15 eV, with a search for lower electronic states, extrapolated to no smearing. In those the program solves a few k-points and interpolates to the rest, which isn't its default, and the search's trials take a coarser mesh. The other cells' meshes are about as dense. The other methods are such single points on r²SCAN+rVV10's lowest structures, scaled to their own volume of MoSi2: rev-vdW-DF2 (390 eV, lengths × 1.0065) and RPBE+D4 (390 eV, lengths × 0.9919). Neighbours are an element's atoms up to 1.25 times as far as its nearest. A segregation energy is a form's energy less that of the guest's lowest form in the perfect crystal, so a negative one means that the interface binds it. The perfect crystal's lowest form was also relaxed in r²SCAN in a cell of 432 sites. That changes its lowest energy by -0.05 eV in r²SCAN, -0.03 eV in RPBE and -0.04 eV in rev-vdW-DF2, and the segregation energies count from there. r²SCAN+rVV10 takes r²SCAN's change. RPBE+D4 takes RPBE's change. Whether the guest would dissolve or precipitate isn't tested.", "known_errors": "In our tests on 6 cases at interfaces, twice the area moved the lowest segregation energy by 0.04 eV on average (8% of the mean size, and at most 0.11 eV), and the change in the work of separation by 0.07 eV on average (8% of the mean size, and at most 0.18 eV). Harder searches on other potentials found a form over 0.05 eV lower, in the bulk or at the interface, in none of 20 random cases, and on the faces in 4 of 20. None of those tests had a compound wire or SiO2. In MoSi2 and WSi2 a defect's energy can converge slowly with the cell's size. So a weak binding's sign may differ at a lower coverage. ", "lab_check": "Too few measurements could be compared to pass or fail our segregation energies at interfaces. Against the only one, a loosely measured enthalpy at Al's interface with Al₂O₃, r²SCAN bound the guest too weakly, by 57% of the measured size.", "clean_interface": {"method": "r²SCAN+rVV10", "surface_cells_of_wire_and_partner": [4, 13], "angle_between_their_shortest_lattice_vectors_deg": 13.9, "wire_strain_percent": 0, "partner_principal_strains_percent": [2.1, 1.8], "wire_thickness_A": 14.6, "partner_thickness_A": 6.7, "wire_atoms_in_a_full_layer": 12, "wire_atoms_added_at_the_interface": 0, "wires_outer_layers": [{"atoms": 12, "spacing_from_the_partners_first_layer_A": 3.38}], "pairs_across_the_interface": {"Mo-C": {"shortest_A": 3.4}, "Si-C": {"shortest_A": 3.37}}, "work_of_separation_J_m2": 0.48, "work_of_parting_one_layer_within_the_wire_J_m2": 4.67, "found_by": "learned potentials' searches over translations and the number of the wire's formula units, with the lowest forms relaxed in r²SCAN+rVV10. The orientation and termination were chosen, and the interface was kept sharp."}, "in_the_perfect_crystal": [{"form": "in place of Si", "r²SCAN+rVV10": {"site_without_the_guest": {"neighbours": "9 Si at a mean 2.87 Å and 5 Mo at a mean 2.60 Å", "Voronoi_volume_A3": 13.3}, "guest_to_neighbours_A": {"Si": [2.57, 2.61, 2.61, 2.61, 2.61, 3.18, 3.18, 3.18, 3.18], "Mo": [2.63, 2.65, 2.65, 2.65, 2.65]}, "guest_Voronoi_volume_A3": 13.5, "largest_move_of_the_host_A": 0.04, "guest_Bader_charge_e": 1.97}}], "at_the_interface": [{"form": "in place of Si, 1.7 Å from the plane", "such_places_per_nm2": 1.42, "r²SCAN+rVV10": {"site_without_the_guest": {"neighbours": "4 Si at a mean 2.61 Å, 4 Mo at a mean 2.60 Å and 7 C at a mean 3.80 Å", "Voronoi_volume_A3": 16.2}, "guest_to_neighbours_A": {"Si": [2.55, 2.62, 2.62, 2.66], "Mo": [2.67, 2.67, 2.68, 2.71], "C": [3.29, 3.51, 3.53, 3.72, 3.94, 3.94]}, "guest_Voronoi_volume_A3": 16.7, "largest_move_of_the_host_A": 0.08, "guest_Bader_charge_e": 1.81, "segregation_energy_eV": -0.28}}, {"form": "in place of Si, 1.7 Å from the plane", "such_places_per_nm2": 1.42, "r²SCAN+rVV10": {"site_without_the_guest": {"neighbours": "6 Si at a mean 2.79 Å, 4 Mo at a mean 2.60 Å and 8 C at a mean 3.83 Å", "Voronoi_volume_A3": 16.2}, "guest_to_neighbours_A": {"Si": [2.55, 2.61, 2.62, 2.66], "Mo": [2.67, 2.67, 2.68, 2.71], "C": [3.3, 3.45, 3.59, 3.76, 3.84, 3.99, 4.04, 4.11]}, "guest_Voronoi_volume_A3": 16.7, "largest_move_of_the_host_A": 0.21, "guest_Bader_charge_e": 1.81, "segregation_energy_eV": -0.28}}, {"form": "in place of Si, 1.7 Å from the plane", "such_places_per_nm2": 1.42, "r²SCAN+rVV10": {"site_without_the_guest": {"neighbours": "4 Si at a mean 2.61 Å, 4 Mo at a mean 2.60 Å and 8 C at a mean 3.82 Å", "Voronoi_volume_A3": 16.2}, "guest_to_neighbours_A": {"Si": [2.55, 2.62, 2.62, 2.66], "Mo": [2.66, 2.67, 2.69, 2.72], "C": [3.33, 3.43, 3.62, 3.8, 3.83, 3.95, 4.0, 4.04]}, "guest_Voronoi_volume_A3": 16.7, "largest_move_of_the_host_A": 0.07, "guest_Bader_charge_e": 1.81, "segregation_energy_eV": -0.27}}, {"form": "in place of Si, 1.7 Å from the plane (the roomiest site)", "such_places_per_nm2": 1.42, "r²SCAN+rVV10": {"site_without_the_guest": {"neighbours": "4 Si at a mean 2.60 Å and 4 Mo at a mean 2.60 Å", "Voronoi_volume_A3": 16.2}, "guest_to_neighbours_A": {"Si": [2.55, 2.62, 2.62, 2.65], "Mo": [2.67, 2.67, 2.69, 2.71], "C": [3.41, 3.46, 3.63, 3.69, 3.83, 3.88, 4.01, 4.08]}, "guest_Voronoi_volume_A3": 16.7, "largest_move_of_the_host_A": 0.11, "guest_Bader_charge_e": 1.82, "segregation_energy_eV": -0.27}}, {"form": "in place of Si, 1.7 Å from the plane", "such_places_per_nm2": 1.42, "r²SCAN+rVV10": {"site_without_the_guest": {"neighbours": "6 Si at a mean 2.79 Å and 4 Mo at a mean 2.60 Å", "Voronoi_volume_A3": 16.2}, "guest_to_neighbours_A": {"Si": [2.55, 2.62, 2.62, 2.65], "Mo": [2.67, 2.67, 2.68, 2.7], "C": [3.45, 3.55, 3.55, 3.71, 3.72, 3.81, 4.09, 4.26, 4.27]}, "guest_Voronoi_volume_A3": 16.7, "largest_move_of_the_host_A": 0.12, "guest_Bader_charge_e": 1.82, "segregation_energy_eV": -0.26}}, {"form": "in place of Si, 1.7 Å from the plane", "such_places_per_nm2": 1.42, "r²SCAN+rVV10": {"site_without_the_guest": {"neighbours": "5 Si at a mean 2.72 Å, 4 Mo at a mean 2.60 Å and 9 C at a mean 3.88 Å", "Voronoi_volume_A3": 16.2}, "guest_to_neighbours_A": {"Si": [2.55, 2.61, 2.62, 2.67], "Mo": [2.67, 2.67, 2.68, 2.73], "C": [3.3, 3.52, 3.52, 3.74, 3.92, 3.94, 4.11]}, "guest_Voronoi_volume_A3": 16.8, "largest_move_of_the_host_A": 0.07, "guest_Bader_charge_e": 1.82, "segregation_energy_eV": -0.26}}, {"form": "in place of Si, 3.9 Å from the plane (the tightest site)", "such_places_per_nm2": 1.42, "r²SCAN+rVV10": {"site_without_the_guest": {"neighbours": "5 Mo at a mean 2.59 Å and 7 Si at a mean 2.77 Å", "Voronoi_volume_A3": 13.2}, "guest_to_neighbours_A": {"Si": [2.56, 2.59, 2.62, 2.62, 2.63, 3.14, 3.14, 3.19, 3.19], "Mo": [2.62, 2.63, 2.65, 2.65, 2.66]}, "guest_Voronoi_volume_A3": 13.5, "largest_move_of_the_host_A": 0.11, "guest_Bader_charge_e": 2.0, "segregation_energy_eV": 0.18}}], "lowest_form": {"segregation_energy_eV": {"r²SCAN+rVV10": -0.28, "rev-vdW-DF2": -0.27, "RPBE+D4": -0.41}, "agreement": "The methods agree on the sign. In r²SCAN+rVV10, rev-vdW-DF2 and RPBE+D4 the interface binds the guest. They span 0.14 eV, or 34% of the largest."}, "cohesion": {"method": "The cell is parted between its two materials by 13 Å of vacuum, with a dipole correction, and relaxed. The change in the work of separation is the guest's energy on the faces less that in its lowest form at the interface (Rice and Wang's measure), so a positive one strengthens it and a negative one embrittles it. This is ideal brittle parting, with no plasticity, and it matters only as far as the guest gathers there. r²SCAN+rVV10 relaxed 2 of the potential's forms on the faces. The two materials stay joined at the cell's second interface.", "lab_check": "This sort missed its lab check, of the sign of a guest's effect on adhesion. With the guest in the lowest form that counted on either face, r²SCAN (in some cases r²SCAN+rVV10) had the right sign in 12 of 13 cases where it lowers a measured adhesion, and in 6 of 11 where it raises one (3 of 11 before we found values on oxides' faces unsound, and stopped counting them). With the guest kept on the wire's face those were 9 of 13 and 9 of 11. Most of the measurements are loose, and a bare face can be far more reactive than a real one.", "with_the_guest_on_the_face_of_the_wire": {"form": "in place of Si, in the outermost plane of the face of MoSi2", "r²SCAN+rVV10": {"site_without_the_guest": {"neighbours": "4 Si at a mean 2.60 Å and 4 Mo at a mean 2.60 Å"}, "guest_to_neighbours_A": {"Si": [2.54, 2.62, 2.62, 2.68], "Mo": [2.68, 2.68, 2.68, 2.74]}, "largest_move_of_the_host_A": 0.08, "guest_Bader_charge_e": 1.77, "change_in_work_function_eV": -0.03, "segregation_energy_eV": -0.27}, "change_in_work_of_separation_eV_per_guest": {"r²SCAN+rVV10": 0.01, "rev-vdW-DF2": 0.02, "RPBE+D4": 0.06}, "at_this_coverage": {"r²SCAN+rVV10": {"J_m2": 0.0, "percent_of_the_clean_work": 0.5}}, "agreement": "In RPBE+D4 it raises the work of this parting, which may not be the easiest. In r²SCAN+rVV10 and rev-vdW-DF2 the value is within 0.05 eV of zero. They span 0.05 eV, or 83% of the largest."}, "with_the_guest_on_the_face_of_the_other_material": "No form there counted, so there's no value, though that parting may be the easier one."}, "structure": {"about": "The lowest form at the interface, relaxed in r²SCAN+rVV10, in Å, from the guest outwards. The interface is normal to z.", "cell": [[9.019, 0.0, 0.0], [4.488, 7.823, 0.0], [0.143, -0.216, 21.327]], "atoms": "Al 0.00 0.00 0.00; Si -2.21 -1.27 -0.09; Si 0.03 2.62 -0.10; Si 2.29 -1.28 -0.10; Si 1.15 0.66 -2.31; Mo 0.00 -2.67 -0.14; Mo 2.31 1.33 -0.15; Mo -2.31 1.35 -0.14; Mo -1.14 -0.66 -2.37; Si 1.11 -1.95 -2.30; Si -1.15 1.94 -2.31; C 0.05 -0.36 3.27; C 1.09 0.64 3.27; C -1.34 0.04 3.27; C 0.40 -1.77 3.25; C -1.69 1.44 3.25; C 0.74 2.05 3.28; C 2.48 0.24 3.27; C -0.65 2.45 3.27; Si -1.10 -3.25 -2.33; Si -3.37 0.67 -2.33; C -2.38 -0.97 3.28; Mo 3.39 -0.65 -2.37; Mo 1.12 3.26 -2.37; C 1.79 -2.17 3.27; C -0.64 -2.77 3.25; C 2.83 -1.17 3.27; Si 2.26 -3.91 -0.13; Si -4.51 -0.03 -0.13; C -2.03 -2.37 3.27; Si -2.28 -3.91 -0.13; Si 3.36 1.95 -2.35; Si -3.39 -1.96 -2.33; Si -0.01 0.00 -4.60; C 1.78 3.05 3.29; C -3.08 1.84 3.26; C 3.51 1.24 3.27; C -3.77 -0.57 3.28; C -1.00 3.85 3.27; Mo -4.50 -2.61 -0.16; Si 4.53 2.62 -0.18; C 3.16 2.64 3.28; Si -2.24 -1.29 -4.60; Si 2.26 -1.30 -4.60; Mo 2.25 1.31 -4.61; Si 0.00 2.61 -4.60; Mo 0.01 -2.60 -4.61; Mo -2.26 1.31 -4.61; C 2.14 -3.58 3.27; C -3.06 -3.37 3.27; C 4.90 0.84 3.27; C -4.80 -1.57 3.26; C -4.45 -2.97 3.25; Si 2.24 3.91 -4.61; Si -4.52 0.00 -4.61; C 4.20 3.64 3.27; Si -2.27 3.91 -4.61; C -0.26 1.12 6.59; C 1.13 0.72 6.59; C -1.30 0.12 6.61; C 1.48 -0.69 6.60; C -0.95 -1.29 6.62; C 0.45 -1.69 6.60; Si -5.61 -3.25 -2.34; Mo 5.63 3.27 -2.39; Mo -4.50 -2.60 -4.62; Si 4.51 2.62 -4.62; Si 1.13 0.66 -6.87; Mo -1.12 -0.65 -6.87; C -0.61 2.52 6.59; C -2.69 0.52 6.59; C 2.17 1.72 6.60; Si 1.13 -1.95 -6.86; Si -1.14 1.96 -6.86; C 5.59 3.25 3.28; C -1.99 -2.29 6.60; C 2.87 -1.09 6.61; C 0.80 -3.09 6.58; C -2.00 2.92 6.59; C 0.43 3.53 6.60; C -3.04 1.92 6.59; C 1.82 3.12 6.62; C -3.72 -0.49 6.60; C 3.55 1.32 6.60; C -3.37 -1.89 6.59; Si -1.11 -3.25 -6.86; Si -3.38 0.66 -6.86; C 3.91 -0.08 6.62; Mo 3.38 -0.65 -6.87; Mo 1.12 3.26 -6.87; C -1.63 -3.69 6.60; C 2.18 -3.50 6.58; Si 3.37 1.96 -6.87; Si -3.38 -1.95 -6.86; C 4.59 2.32 6.59; C -4.41 -2.89 6.58; C 4.24 3.73 6.59; C -5.80 -2.49 6.59; Si -0.02 0.00 -9.15; Si -5.62 -3.25 -6.87; Mo 5.63 3.26 -6.87; Mo 0.01 -2.60 -9.11; Mo 2.25 1.31 -9.11; Mo -2.26 1.31 -9.11; Si -2.24 -1.29 -9.15; Si 2.27 -1.29 -9.15; Si 0.01 2.62 -9.15; Si 1.29 0.46 9.95; Mo -0.98 -0.87 10.01; Si -1.01 1.73 9.96; Si 2.23 3.91 -9.15; Si -2.28 3.91 -9.14; Si -4.53 0.00 -9.15; Si 1.25 -2.18 9.97; Si -3.21 0.45 9.96; Mo -4.50 -2.60 -9.11; Si 4.52 2.62 -9.15; Mo 1.26 3.06 10.01; Si -0.94 -3.45 9.96; Mo 3.52 -0.86 10.01; Si -3.27 -2.18 9.95; Si 3.49 1.73 9.96; Si -5.46 -3.45 9.97; Mo 5.78 3.04 10.02"}, "run_times": ["r²SCAN+rVV10 stresses of the perfect crystal, for its lattice, in the DFT code (3 atoms): 45 s on 16 vCPUs (AMD EPYC).", "relaxations with the learned potential PET-MAD, which propose the guest's sites, 3 runs (81 to 124 atoms): 54 to 180 s each on 16 vCPUs (AMD EPYC, Intel Xeon).", "r²SCAN+rVV10 relaxation, 17 runs (81 to 124 atoms): 48 to 856 s each on 8 vCPUs (AMD EPYC, AMD EPYC 9755, Intel Xeon, Intel Xeon 6975P-C).", "r²SCAN+rVV10 single point, with a search for lower electronic states, in the DFT code, 10 runs (81 to 124 atoms): 240 to 1,033 s each on 8 vCPUs (AMD EPYC, AMD EPYC 9755).", "rev-vdW-DF2 stresses of the perfect crystal, for its lattice, in the DFT code (3 atoms): 36 s on 16 vCPUs (Intel Xeon).", "rev-vdW-DF2 single point, with a search for lower electronic states, in the DFT code, 8 runs (81 to 124 atoms): 112 to 528 s each on 8 vCPUs (AMD EPYC, AMD EPYC 9755, Intel Xeon, Intel Xeon 6975P-C).", "RPBE+D4 stresses of the perfect crystal, for its lattice, in the DFT code (3 atoms): 41 s on 16 vCPUs (AMD EPYC).", "RPBE+D4 single point, with a search for lower electronic states, in the DFT code, 6 runs (81 to 124 atoms): 144 to 525 s each on 8 vCPUs (AMD EPYC, AMD EPYC 9755, Intel Xeon).", "r²SCAN+rVV10 single point, with a search for lower electronic states, in the DFT code (124 atoms): 36 s on one H200.", "r²SCAN+rVV10 single point, with a search for lower electronic states, in the DFT code (124 atoms): 56 s on one H100.", "r²SCAN relaxation (81 atoms): 33 s on 8 vCPUs (AMD EPYC).", "r²SCAN single point, with a search for lower electronic states, in the DFT code, 2 runs (81 atoms): 231 to 244 s each on 8 vCPUs (AMD EPYC).", "PBEsol stresses of the perfect crystal, for its lattice, in the DFT code (3 atoms): 20 s on 16 vCPUs (AMD EPYC).", "PBEsol single point, with a search for lower electronic states, in the DFT code, 2 runs (81 atoms): 78 to 109 s each on 8 vCPUs (AMD EPYC).", "RPBE stresses of the perfect crystal, for its lattice, in the DFT code (3 atoms): 19 s on 16 vCPUs (AMD EPYC).", "RPBE single point, with a search for lower electronic states, in the DFT code, 2 runs (81 atoms): 91 to 99 s each on 8 vCPUs (AMD EPYC).", "r²SCAN relaxation (432 atoms): 15 s on one H100.", "r²SCAN single point, with a search for lower electronic states, in the DFT code, 2 runs (432 atoms): 46 to 69 s each on one H100.", "PBEsol single point, with a search for lower electronic states, in the DFT code, 2 runs (432 atoms): 23 to 35 s each on one H100.", "RPBE single point, with a search for lower electronic states, in the DFT code, 2 runs (432 atoms): 28 to 32 s each on one H100.", "rev-vdW-DF2 single point, with a search for lower electronic states, in the DFT code, 2 runs (432 atoms): 21 to 34 s each on one H100."]}